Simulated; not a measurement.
{"formula": "KAmPo2", "space_group": "R-3m", "property": "electric field gradients and quadrupole couplings", "method": {"name": "r²SCAN+rVV10", "program": "dft", "known_error": "In our tests on 74 crystals, none a known magnet or with a U, 83 quadrupole couplings lay typically 10% from the measured ones, but small ones can be far off, and in four salts with nearly degenerate d orbitals Fe's Mössbauer splittings were mostly 1.6 to 3 times too large."}, "notes": ["The gradients are for atoms at rest. Vzz is the tensor's principal value of largest size. A coupling is the size of eQVzz/h, for the isotope's tabulated quadrupole moment Q (Stone, IAEA, INDC(NDS)-0833, 2021).", "Spin–orbit coupling is left out, which can move the gradients at and beside Am and Po. In our tests it moved some heavy elements' by next to nothing, and Bi's in Bi₂Se₃ by over half.", "We haven't compared a gradient at Po with measurement, so the known error doesn't cover it.", "The gradients are those of the magnetic state, whose order, uneven filling of the orbitals or slight distortion can give a site a gradient or an asymmetry that the structure's symmetry forbids. Where it makes a site's atoms differ, the largest is given. An NQR line leaves out the hyperfine field of that order, which would split it.", "The remaining notes are on the crystal's structure and ground state.", "Nearly all the compounds of Am and Po from which the hull is built are copies of like elements' compounds, so a missing competing phase is likelier than usual.", "A partly filled 5f shell has several states in r²SCAN, and a calculation can end in one that is up to 0.1 eV per atom above the lowest, with another gap and another ranking of the magnetic orders. In our tests, r²SCAN's volumes for metals with moments on americium ran from 4 to 15% too large. In our tests against measurement, r²SCAN bound trivalent americium too weakly, by about 0.8 eV for each Am atom, and tetravalent by 0.4. So it can make americium divalent where it really isn't.", "The ground state's moments on americium are the spins alone, without the orbital moments that spin–orbit coupling brings. In trivalent americium, the usual kind, the orbital moment cancels the spin, so americium may really have no moment.", "DFT can miss strong correlation in the 5f bands of americium, so the real states at the Fermi level may be quite different.", "r²SCAN+rVV10 can give a metal moments that are too large, or that the real one lacks, and can choose the wrong order."], "caution": "Some of these results are doubtful; see the notes after them.", "structure": {"cell": {"a": 4.685, "c": 24.659}, "sites": [["K", "3a", 0, 0, 0], ["Am", "3b", 0, 0, 0.5], ["Po", "6c", 0, 0, 0.2388]], "relaxed_in": "r²SCAN+rVV10", "starting_structure": "a guess, made by putting other elements into another crystal's structure, with its cell estimated from like compounds, by learned potentials and a fit to DFT's volumes"}, "values": {"sites": {"K": {"Vzz_1e21_V_per_m2": -0.69, "asymmetry": 0.0, "Vzz_axis": "along c", "isotope": "39K", "quadrupole_coupling_size_MHz": 1.0, "highest_NQR_line_MHz": 0.5}, "Am": {"Vzz_1e21_V_per_m2": null}, "Po": {"Vzz_1e21_V_per_m2": 2.51, "asymmetry": 0.0}}}, "ground_state": {"method": "r²SCAN+rVV10", "program": "dft", "energy_above_hull_meV_per_atom": 9, "magnetic_order": "antiferromagnetic", "kind_of_order_is_decided_in_this_method": false}, "notes_on_the_results": {"notes": ["In 10²¹ V/m², Vzz comes out as +3.01 (asymmetry 0.00) at Am. That isn't given as a value, since the f shell may be partly filled, and this calculation can't be relied on for which of its orbitals are filled.", "At Po, a coarser mesh of k-points may change the gradient by up to a quarter, or by 0.04 × 10²¹ V/m² where it is small.", "The remaining notes are on the crystal's structure and ground state.", "The magnetic order is undecided, since the lowest states are too close to rank with confidence."]}, "run_times": {"this_property": ["r²SCAN+rVV10 single point with electric field gradients, 2 runs (8 atoms, spin-polarised): 50 s (675 k-points) and 1.7 min (1,568 k-points) on 16 vCPUs (Intel Xeon)."]}}